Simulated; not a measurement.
{"film": "amorphous In–Ga–Zn oxide (In:Ga:Zn = 1:1:2)", "defect": "one added H", "series": "Added H atoms in amorphous In–Ga–Zn oxide (In:Ga:Zn = 1:1:2), from site to site", "method": "Plane-wave PAW DFT in our DFT code, at the one k-point (¼, ¼, ¼) and at the film's own fixed lattice. r²SCAN found the structures, with the middle of a smooth cutoff at 330 eV in the searches and then at 540 eV. HSE06, DD-PBE0 and HISS are single points at those structures, at 510 eV. DD-PBE0 has 1/ε∞ = 0.28 of exact exchange, by the film's calculated ε∞, and HISS is a double range-separated hybrid. An even number of electrons was relaxed without spin, and then tested for a lower magnetic state in r²SCAN, but in the hybrids only at saddles with a narrow gap. \"HSE06, relaxed\" is no single point, but has each structure converged again in HSE06. At each charge DFT relaxed starting structures about the site, and for a full shell that stayed there a learned potential proposed more. The lowest form at the site was taken, which needn't be the lowest in the cell. Where hops were searched, it then settled, step by step, into any lower minimum that it reaches with its electrons kept, either over less than 0.2 eV or, if that minimum is no hop away, by a way no higher than its lowest hop. Values are for the settled form unless they say otherwise. H was searched throughout one sphere, of radius 3.5 Å about an O, so its forms lie at different places. At +1 it's a hydroxyl. At −1 it was searched as H⁻ on metal, and separately as a hydroxyl beside two electrons that metals trap within 4.2 Å of the H, and a level takes the lower of those in each method unless it says otherwise. That second search mostly began by drawing two metals together as the O between them made way. It had no learned potential, hops or settling, so how fast its form arises is unknown, and charge 0 wasn't started from it. A formation energy has the Fermi level at the conduction edge, counts O from ½O₂ and H from ½H₂ at rest, and has Kumagai and Oba's correction for a charge's images. A level (q/q′) is the Fermi level at which those charges tie. Levels are counted from the same method's conduction edge in the perfect cell, with its atoms at rest, so a negative one is in the gap and a positive one in the band. That edge is at Γ, from a 2×2×2 mesh. Electrons that spread over more than a quarter of the atoms are the band's, and give no value. Atoms' shares and charges, lengths and harmonic wavenumbers are r²SCAN's. A free energy adds the ideal gas and three modes for each atom that comes or goes, and no other change in the film's vibrations or edges. To see whether the glass itself had relaxed, each full shell's form was undone, with any missing O put back in the best of up to 25 holes. A form one hop away wasn't, and may include such a gain. It's the end of one of the lowest few hops, and others may end lower. In, Ga and Zn count as bonded to O within 2.65, 2.35 and 2.5 Å, and to H within 2.45, 2.2 and 2.25. A bond to O is broken or made if it passes that by 0.15 Å on both sides. Coordinates are in Å from the O, the vacant site, the H or the middle of two H.", "film's_making": "The film is modelled by 8 cubic, periodic and stoichiometric cells of 162 atoms, with no surface and no hydrogen of their own. A learned potential cooled each from a melt, at 30 K/ps from 1,900 to 700 K, at no pressure. Most compositions were cooled more slowly, but those like this one then tend to crystallise. r²SCAN relaxed the cells to zero pressure, though a cube keeps a shear stress of about 1 GPa, and aged them: it put a vacancy (neutral, and +2) or a proton at each O, or a hydride beside each metal atom, relaxed, undid that and relaxed again, and kept any form that was over 0.04 eV lower with no O–O or metal–metal bond. A wider search can still find lower ones. A sputtered or ALD film isn't made so, and its structure may differ.", "known_errors": "At 34 sites r²SCAN's search was repeated with twice the effort and another seed. Of their 60 forms, 49 kept their energy within 0.05 eV. Seven came out lower, by up to 0.4 eV (about 30% of r²SCAN's gap), and four higher, by up to 0.75. Forms in five compositions were relaxed again in cells eight times as large, in r²SCAN at the lower cutoff and with no new search. Some bare vacancies then gave their electrons to the band, and fell by 0.4 to 1.5 eV (30% of r²SCAN's gap or more), so the small cell can hold forms that a film wouldn't. They were all three neutral ones whose filled level lay within 0.3 eV of the conduction edge, three of 13 from there to 0.7, and seven of nine at +1 within 0.6, but none of 13 deeper forms. With electrons kept at the defect, 39 levels moved by 0.05 eV (root mean square; 4% of that gap), and 81 formation energies by 0.06, but 20 others, in which more than five atoms move over 0.5 Å, by 0.18 (15%). At the same structures, 16 r²SCAN levels differed in VASP by 0.04 eV, and 40 formation energies by 0.07 (root mean squares; 3 and 5% of the gap). From each method's conduction edge, 29 levels lay on average 0.57 eV higher in r²SCAN than in the RPA with G₀W₀'s edge, and 0.40 higher in HSE06 (19 and 14% of G₀W₀'s gap). DD-PBE0's and HISS's differed from the RPA's by 2 and 5% of it (root mean squares), though their gaps are 17% wider. Those tests were made before the hydroxyl was searched at −1. With about twice the starts its energy stayed within 0.05 eV at 17 of 24 sites, fell at six, by up to 0.3 eV (about 25% of r²SCAN's gap), and rose at one, by 0.4. A site then also starts from the whole cell's other minima, which lowered about one in eight, by a median of 0.3 eV and up to 1.2. Others may be missed by as much. In cells eight times as large, 20 forms with two electrons trapped beside one H were relaxed again too. Five of the nine whose filled level lay over r²SCAN's conduction edge or within 0.3 eV of it gave them to the band, but none of 11 deeper ones. With their electrons kept, their levels moved by 0.05 eV (root mean square; 3% of r²SCAN's gap). With the hydroxyl, 13 r²SCAN levels differed in VASP by 0.02 eV (2% of the gap), and 11 lay on average 0.57 eV over the RPA's, HSE06's 0.36 over, DD-PBE0's 0.04 under and HISS's 0.06 over (19, 12, 1 and 2% of G₀W₀'s gap). The correction for images puts its whole charge at the H, which by a model of two point charges lowers its level by about 0.02 eV.", "lab_check": "We found no measured thermodynamic level or formation energy of this defect in an amorphous film, so those and their trends with composition are unchecked. r²SCAN and HSE06 make H a shallow donor in crystalline ZnO, In₂O₃ and β-Ga₂O₃, as H or muonium is observed to be, while DD-PBE0 and HISS put its (+1/−1) level 0.3 eV under β-Ga₂O₃'s conduction edge. In dense amorphous InGaZnO₄ each method makes the lowest H⁺ stabler than the lowest H⁻ up to the conduction edge, in all eight cells, and in HSE06 no neutral atom was stable at any of 58 sites, as measured carriers and muons imply. A hydroxyl beside two trapped electrons, which was searched after that check, is stabler than the cell's lowest H⁺ at the edge in one of them in DD-PBE0 and HISS, and in none in r²SCAN or HSE06. With no bar set, H⁻'s filled level there (at the 50 or so sites where it stood out from the valence band) was on average 27% shallower in HSE06 than a measured state that grows with H but may be OH's, and 3 to 6% deeper in HISS and DD-PBE0. Five of hydrogen's harmonic wavenumbers in crystalline ZnO and In₂O₃ were 5.3% from measured ones in r²SCAN (root mean square, with the stretches' anharmonicity taken out), which just misses our bar of 5%. HSE06's gap of amorphous InGaZnO₄ is 21% under measured ones, and DD-PBE0's and HISS's are 8 to 9% over.", "cell": {"atoms": "In18 Ga18 Zn36 O90", "side_Å": 12.79, "film's_density_g/cm³": 5.67}, "site": "cell 2, site 153, an O that was chosen at random, apart from its cell's others", "cell's_gap_eV": {"r²SCAN": 1.35, "HSE06": 2.46, "DD-PBE0": 3.45, "HISS": 3.37, "HSE06, relaxed": 2.51}, "calculated_static_permittivity_in_the_correction": 11.5, "charges": [{"charge": "+1", "starting_structures": "52, of which 10 went to another place or bonding", "hydrogen_is": "a hydroxyl", "hydrogen": [{"nearest_O_Å": 0.971, "next_O_Å": 2.19, "between_those_O_Å": 3.15, "nearest_O's_metals": "In at 2.17 Å (5 O), Zn at 2.26 Å (6 O), In at 2.27 Å (5 O)", "Bader_charge_e": 0.56}], "from_the_chosen_site_Å": 2.32, "film's_change": {"furthest_move": "Zn by 0.49 Å", "bonds_broken": "1 Zn–O", "bonds_made": "1 Zn–O"}, "atoms_within_3.5_Å_xyz": "H 0.00 0.00 0.00; O -0.45 -0.02 0.86; O 1.26 -0.25 -1.78; In 0.81 -1.54 1.75; O 2.40 0.45 0.76; In -0.70 0.35 -2.53; Zn 0.62 1.56 2.06; O -2.44 0.40 -1.05; O 0.77 -2.70 0.06; In -2.63 -0.67 0.80; Zn -1.71 2.23 -0.35; Ga 2.57 0.93 -1.03; O -0.07 2.90 0.60; O -0.69 2.40 -2.15; Zn 1.71 -2.28 -1.73; O 1.23 -0.07 3.16", "H's_wavenumbers_cm⁻¹": [3635, 945, 728], "formation_energy_eV": {"r²SCAN": -0.8, "HSE06": -0.61, "DD-PBE0": -0.2, "HISS": -0.29, "HSE06, relaxed": -0.57}, "of_which_the_images'_correction_in_r²SCAN_eV": 0.12, "a_lower_form_one_hop_away": {"hop": "the proton moves to another O", "barrier_in_r²SCAN_eV": 0.47, "formation_energy_eV": {"r²SCAN": -0.86, "HSE06": -0.64, "DD-PBE0": -0.24, "HISS": -0.31, "HSE06, relaxed": -0.61}}, "to_add_for_a_free_energy_eV": {"for its H, against 0.05 bar of H₂": {"100 °C": 0.45, "250 °C": 0.57}}}, {"charge": "0", "searched_without": "any start from the hydroxyl beside trapped electrons, which with one electron may be a form too, and the lowest", "starting_structures": "2, of which 2 gave electrons to the conduction band", "no_form": "r²SCAN found none here, and the hybrids weren't tried."}, {"charge": "−1", "searched_as": "H⁻ on metal", "starting_structures": "45, of which 12 went to another place or bonding and 9 gave electrons to the conduction band", "hydrogen_is": "H on metal", "hydrogen": [{"nearest_O_Å": 2.413, "its_metals": "In at 1.78 Å (5 O), In at 1.94 Å (5 O)", "Bader_charge_e": -0.44}], "from_the_chosen_site_Å": 3.07, "film's_change": {"furthest_move": "O by 0.97 Å", "move_over_0.5_Å": "4 O, 1 Zn and 1 In", "bonds_broken": "1 In–O and 3 Zn–O", "bonds_made": "2 In–O and 2 Zn–O"}, "atoms_within_3.5_Å_xyz": "H 0.00 0.00 0.00; In 0.16 -1.63 0.69; In 0.51 1.83 -0.44; O 0.20 0.76 -2.28; O -1.54 1.88 0.15; O 1.67 -1.78 -1.12; O 2.06 -0.84 1.56; O -1.14 -0.85 2.33; O 0.57 1.92 1.89; In -1.44 1.16 2.22; O -1.39 -2.59 -0.51; Zn 2.93 -0.52 -0.27; Zn 0.84 -0.97 -2.76; O 2.63 1.50 -0.43; Zn -1.67 0.38 -2.63", "H's_wavenumbers_cm⁻¹": [1812, 733, 634], "highest_filled_Kohn–Sham_level_with_over_8%_on_H,_where_near_or_over_the_valence_edge_eV": {"r²SCAN": -0.88, "HSE06": -1.78, "DD-PBE0": -2.72, "HISS": -2.52, "HSE06, relaxed": -1.83}, "formation_energy_eV": {"r²SCAN": 1.31, "HSE06": 1.12, "DD-PBE0": 0.67, "HISS": 0.63, "HSE06, relaxed": 1.09}, "of_which_the_images'_correction_in_r²SCAN_eV": 0.12}, {"charge": "−1", "searched_as": "a hydroxyl beside two trapped electrons", "starting_structures": "90, of which 46 gave electrons to the conduction band, 24 went to another place or bonding and 2 trapped their charge elsewhere in the film", "hydrogen_is": "a hydroxyl", "hydrogen": [{"nearest_O_Å": 0.995, "next_O_Å": 1.64, "between_those_O_Å": 2.58, "nearest_O's_metals": "Zn at 2.06 Å (5 O), Zn at 2.12 Å (5 O), In at 2.20 Å (5 O)", "Bader_charge_e": 0.61}], "trapped_electrons": {"of_the_highest_filled_level": "In with 3 O has 19% (and gains 0.77 e), Zn with 3 O has 12% (and gains 0.29 e), Zn with 3 O has 8% (and gains 0.17 e)", "closest_of_those_metals": "Zn–Zn at 2.61 Å, against 3.18 in the perfect film"}, "from_the_chosen_site_Å": 2.71, "film's_change": {"furthest_move": "O by 1.77 Å", "move_over_0.5_Å": "3 O, 1 In and 2 Zn", "bonds_broken": "3 In–O and 3 Zn–O", "bonds_made": "2 Zn–O"}, "atoms_within_3.5_Å_xyz": "H 0.00 0.00 0.00; O -0.45 0.73 0.51; O 0.37 -1.55 -0.39; In -2.43 -0.23 0.56; In 1.17 -1.68 1.54; Zn 0.88 1.82 1.65; O 1.65 0.18 -2.16; Zn -1.24 2.41 -0.52; O -2.25 0.76 -1.42; In -0.38 0.69 -2.74; O 2.61 1.13 0.42; O 1.48 0.13 2.67; Zn 1.83 -1.83 -1.68; O -2.30 -2.26 0.47; In -0.98 -2.96 -1.17; Ga 2.84 1.43 -1.38; O 0.27 3.44 0.29", "H's_wavenumbers_cm⁻¹": [3078, 1134, 950], "trapped_electrons'_Kohn–Sham_level_eV": {"r²SCAN": -0.34, "HSE06": -0.99, "DD-PBE0": -1.87, "HISS": -1.52, "HSE06, relaxed": -1.03}, "formation_energy_eV": {"r²SCAN": 0.8, "HSE06": 0.58, "DD-PBE0": 0.2, "HISS": 0.38, "HSE06, relaxed": 0.55}, "of_which_the_images'_correction_in_r²SCAN_eV": 0.1, "relaxed_at_+1,_in_r²SCAN_at_the_lower_cutoff": {"over_the_form_given_at_+1_eV": 0.0, "film's_furthest_atom_from_its_first_place_Å": 0.5}}], "level_(+1/−1)_from_the_conduction_edge_eV": {"r²SCAN": 0.8, "HSE06": 0.59, "DD-PBE0": 0.2, "HISS": 0.33, "HSE06, relaxed": 0.56}, "that_level_with_each_form_at_−1_eV": {"searched as H⁻ on metal": {"r²SCAN": 1.06, "HSE06": 0.86, "DD-PBE0": 0.44, "HISS": 0.46, "HSE06, relaxed": 0.83}, "searched as a hydroxyl beside two trapped electrons": {"r²SCAN": 0.8, "HSE06": 0.59, "DD-PBE0": 0.2, "HISS": 0.33, "HSE06, relaxed": 0.56}}, "that_level_with_the_lower_forms_one_hop_away_eV": {"r²SCAN": 0.83, "HSE06": 0.61, "DD-PBE0": 0.22, "HISS": 0.35, "HSE06, relaxed": 0.58}, "stable_charge_at_the_conduction_edge,_before_any_hop": {"r²SCAN": "+1", "HSE06": "+1", "DD-PBE0": "+1", "HISS": "+1", "HSE06, relaxed": "+1"}, "those_methods_agree_on_it": true, "notes": ["In the first form at −1, the film doesn't go back once the defect is undone, but in r²SCAN stays 0.11 eV over where it began."], "note_on_the_runs": "A run of rough relaxations has up to four, with the time of all and the steps of the longest.", "run_times": ["rough r²SCAN relaxations of a search, in our DFT code, 31 runs (162 to 163 atoms): 45 to 528 s each on 8 vCPUs (AMD EPYC, Intel Xeon).", "relaxations with a learned potential, and not DFT, 2 runs (163 atoms): 6 to 7 s each on one shared H100.", "r²SCAN relaxation and single point, in our DFT code, 5 runs (162 to 163 atoms): 154 to 231 s each on 8 vCPUs (AMD EPYC).", "single points in HSE06, DD-PBE0, HISS, with the search for lower states, in our DFT code, 3 runs (162 to 163 atoms): 42 to 46 s each on one H200.", "HSE06 relaxation and single point, in our DFT code, 3 runs (162 to 163 atoms): 19 to 28 s each on one H200.", "r²SCAN force constants by finite differences, in our DFT code, 3 runs (163 atoms): 245 to 593 s each on 8 vCPUs (AMD EPYC, Intel Xeon).", "the molecule H₂ in each method, in our DFT code (2 atoms): 43 s on one H200.", "rough r²SCAN relaxations of a search, in our DFT code, 25 runs (162 to 163 atoms): 212 to 1,407 s each on 4 vCPUs (AMD EPYC, Intel Xeon).", "single points in HSE06, DD-PBE0, HISS, with the search for lower states, in our DFT code (163 atoms): 49 s on one H100.", "HSE06 relaxation and single point, in our DFT code (163 atoms): 26 s on one H100.", "single points in r²SCAN, HSE06, DD-PBE0, HISS, with the search for lower states, in our DFT code (162 atoms): 120 s on one H200.", "single points in HSE06, with the search for lower states, in our DFT code (162 atoms): 39 s on one H200."]}